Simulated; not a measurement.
{"formula": "Cs3Tl2Br9", "space_group": "P-3m1", "property": "Bader charges", "method": {"name": "r²SCAN+rVV10, with Bader's analysis of the density", "program": "our DFT code", "known_error": "In our tests on over 100 crystals, our DFT code's and VASP's mean charges of an element differed by 0.01 e in the median, and by about 0.3 e at most, in perchlorates, where our DFT code's match a calculation with all the electrons."}, "notes": ["Sites are numbered by element in the order of the structure's list, and are given only where an element's atoms differ by 0.05 e or more.", "A Bader charge is not an oxidation state: in a salt it's usually smaller, and in an alloy it also counts how the atoms share the space.", "Our own script averages the atoms' charges, and gives any maximum of the density on a bond between two like atoms of a non-metal or metalloid to those atoms.", "The values leave out spin–orbit coupling."], "caution": "The crystal's structure or ground state is in some doubt; see the notes after the results.", "structure": {"cell": {"a": 7.738, "c": 9.486}, "sites": [["Cs", "1a", 0, 0, 0], ["Cs", "2d", "1/3", "2/3", 0.3364], ["Tl", "2d", "1/3", "2/3", 0.8057], ["Br", "3e", 0.5, 0, 0], ["Br", "6i", 0.1616, 0.8384, 0.6674]], "relaxed_in": "r²SCAN+rVV10", "starting_structure": "a calculated one from the Materials Project"}, "values": {"mean_charges_e": {"Cs": 0.86, "Tl": 1.12, "Br": -0.54}, "charges_of_unlike_sites_e": {"Br1": -0.58, "Br2": -0.51}, "mean_basin_volumes_Å3": {"Cs": 38.6, "Tl": 19.6, "Br": 37.4}}, "ground_state": {"method": "r²SCAN+rVV10", "program": "our DFT code", "energy_above_hull_meV_per_atom": 7, "magnetic_order": "none"}, "notes_on_the_results": {"notes": ["The remaining notes are on the crystal's structure and ground state.", "The crystal lies 7 meV per atom above another structure of this formula, one built by analogy with a form of Cs₃Tl₂Cl₉, in space group R-3c.", "In r²SCAN+rVV10, a gap as narrow as this crystal's is often half the real one, or less."]}, "run_times": {"this_property": ["Our DFT code, r²SCAN+rVV10 single point with Bader charges (14 atoms, 100 k-points): 25 s on 4 vCPUs (Intel Xeon)."]}}